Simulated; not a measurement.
{"step": "Ti(CH2)(CH3)Cp2* → Ti(CH3)Cp2* + CH2*", "abbreviations": {"Cp": "cyclopentadienyl, C5H5"}, "face": "C54-TiSi₂(111)", "about": "Part of a network of reactions for the thermal atomic layer deposition of TiSi2 on itself. The slab was cut from the crystal at rev-vdW-DF2's lattice (a = 4.805, b = 8.267, c = 8.541 Å), and is 6.9 Å thick, with its lowest 42% of atoms held and Si outermost. In rev-vdW-DF2 it had the lowest surface energy of 26 endings of 9 low-index faces that aren't polar, each in its smallest cell, at chemical potentials midway between those of the film's equilibria with its two neighbouring solids. In rev-vdW-DF2's tests of this slab with Cl, CO and an adatom, a finer k-mesh than the energies' moved an energy of adsorption by up to 0.01 eV (1.1%), a wider cell (where the site was the same) by 0.006 eV (0.5%), and more held layers by 0.04 eV (3.5%), where the percentages are of those energies' mean size. The film is taken to be this form of the crystal, though it may grow in another, or be amorphous.", "method": "Plane-wave PAW DFT in our DFT code. rev-vdW-DF2 made the structures and vibrations, from starts that learned potentials proposed, and r²SCAN+rVV10, optB88-vdW and RPBE are single points on those structures. optB88-vdW is close kin to rev-vdW-DF2, so their agreement shows little, and RPBE has no dispersion, so it binds large fragments too weakly. A star marks what is adsorbed. Each fragment is alone in its cell on a clean face, where a film that grows is crowded and rough. Energies are electronic, with no zero-point energy unless they say so. The slab is Ti32Si64, with its lowest 40 atoms held, in a cell of 1.82 nm² by 27.5 Å, with a dipole correction. Its k-mesh is 2×2 shifted for structures and 2×2 shifted for energies, which are extrapolated from a Gaussian smearing of 0.2 eV. Each energy had a search for lower electronic states. rev-vdW-DF2's also tested for a magnet, and the other methods have spin only where it found one. Wavenumbers are with the slab held still, so by the reduced mass the stretch of a bond to one of its atoms is too low, by up to about half where that atom is much the lighter. Reactants and products are each at their lowest found, and apart, from runs that aren't among those timed here. Atoms count as bonded within 1.22 times the sum of their covalent radii plus 0.1 Å, and hollows of different stacking aren't told apart.", "search": "The learned potential PET-MAD began 18 scans and 40 guesses with the bonds half made, and refined the lowest, which it also tried at 24 other places. Another learned potential climbed from 32 copies of the lowest tops. DFT tried 3 of the lowest paths, and a lower one may exist. Moves between sites and conformers are taken to be faster than the step. One calculator jumped between all these structures, which is the likely cause of any warning on its trajectory's energy.", "known_errors": ["Against 15 barriers of small molecules on Ru, Rh, Ir and NiAl, derived from measurements (three are those of functionals that match molecular beams, one of them RPBE), the mean absolute error was 0.41 eV (46% of the mean size) in rev-vdW-DF2, 0.50 (55%) in r²SCAN+rVV10, 0.35 (39%) in optB88-vdW and 0.16 (18%) in RPBE. On average rev-vdW-DF2 put the 7 from the gas 0.56 eV (77%) too low, the 5 splittings on the surface 0.29 eV (31%) too low and the 3 recombinations 0.28 eV (22%) too high. In rev-vdW-DF2, 29 differences between them of over 0.2 eV (0.87 on average) were 58% off, and 86% had the right sign. So rev-vdW-DF2 missed our pass mark (0.2 eV and 25%, with differences under 50% off and 85% right in sign). RPBE met it. Trends between faces are barely tested. No measured case had a halogen, a precursor or a large ligand, or was on Mo or a silicide.", "In all 26 whole reactions that were checked against tabulated enthalpies (of metal halides, carbonyls and RuO₄), all four methods put the way from the gaseous precursor to the film too far uphill, by a mean 1.6 to 1.9 eV a molecule (47% to 57% of the mean size). Their spread doesn't show this error, and how it's shared among the steps is unknown.", "A random 162 steps were searched again on PET-MAD alone, about three times as hard and from another seed. In rev-vdW-DF2 its top was over 0.1 eV lower (about 14% of a typical barrier) in 24, and that much higher in 11. Only 10 of the lower ones were converged saddles that lead to the products, and those were at most 0.5 eV lower.", "As a test of the program alone, VASP made r²SCAN+rVV10 single points on the same structures for 1099 steps of smaller fragments without spin. Its barriers differed from our DFT code's by a mean 0.004 eV (0.6% of their mean size), and by at most 0.03."], "outcome": "The top is a saddle that was converged on DFT's forces, with a negative curvature along its mode. DFT relaxations from its two sides gave the structures before and after it. Those could stop at 0.05 eV/Å, so either may be a shelf and no true minimum.", "top_above_the_reactants_eV": {"r²SCAN+rVV10": 0.82, "optB88-vdW": 0.66, "RPBE": 0.81}, "reaction_energy_eV": {"rev-vdW-DF2": 0.03, "r²SCAN+rVV10": 0.11, "optB88-vdW": 0.06, "RPBE": 0.18, "range": "0.15 eV, of values near zero (0.08 eV without RPBE)", "signs": "too near zero to tell"}, "rates": {"about": "By transition-state theory, at kT/h over the highest in free energy of the top and the two sides, with no tunnelling, diffusion or count of equivalent paths. Where two fragments meet, a constant is per site, and is to be multiplied by both coverages. The adsorbate's atoms vibrate harmonically on a rigid slab, with imaginary modes and those under 50 cm⁻¹ raised to that, which understates the entropy of what is loosely bound.", "°C": [200, 300, 400], "forward": {"rev-vdW-DF2_zero_point_change_to_the_top_eV": -0.02, "rev-vdW-DF2_prefactor_over_the_top_at_300_°C_per_s": "3.1e+12", "log10_rate_constant_per_s": {"rev-vdW-DF2": [5.3, 6.6, 7.5], "r²SCAN+rVV10": [3.9, 5.5, 6.5], "optB88-vdW": [5.6, 6.9, 7.7], "RPBE": [4.1, 5.6, 6.6], "range": [1.7, 1.4, 1.2], "range_without_RPBE": [1.7, 1.4, 1.2]}}, "backward": {"rev-vdW-DF2_zero_point_change_to_the_top_eV": 0.0, "rev-vdW-DF2_prefactor_over_the_top_at_300_°C_per_s": "4.6e+12", "log10_rate_constant_per_s": {"rev-vdW-DF2": [5.6, 6.9, 7.8], "r²SCAN+rVV10": [5.1, 6.5, 7.4], "optB88-vdW": [6.3, 7.4, 8.2], "RPBE": [5.9, 7.2, 8.0], "range": [1.2, 0.9, 0.8], "range_without_RPBE": [1.2, 0.9, 0.8]}}}, "in_rev-vdW-DF2": {"apart": {"Ti(CH2)(CH3)Cp2*": "C to 1 Si and 1 Ti", "Ti(CH3)Cp2*": "Ti to 1 Si", "CH2*": "C to 2 Si and 1 Ti; H to 1 Ti"}, "along_the_path": {"before": {"eV_against_the_top_on_the_structures_mesh": -0.58, "parting_Ti1–C2_Å": 2.24, "bonded": "C to 1 Si and 1 Ti"}, "top": {"eV_against_the_top_on_the_structures_mesh": 0.0, "parting_Ti1–C2_Å": 3.11, "bonded": "Ti to 1 Si; C to 1 Si and 1 Ti"}, "after": {"eV_against_the_top_on_the_structures_mesh": -0.24, "parting_Ti1–C2_Å": 3.8, "bonded": "Ti to 1 Si; C to 1 Si and 2 Ti"}}, "at_the_top": {"bonds_to_the_slab_Å": {"Ti1–Si(s)": [2.76], "C2–Si(s)": [1.89], "C2–Ti(s)": [2.21]}, "own_bonds_Å": {"Ti1–C5": 2.2, "Ti1–C9": 2.39, "Ti1–C11": 2.41, "C9–C11": 1.42, "Ti1–C13": 2.44, "C11–C13": 1.42, "Ti1–C15": 2.41, "C13–C15": 1.41, "Ti1–C17": 2.36, "C9–C17": 1.42, "C15–C17": 1.42, "Ti1–C19": 2.35, "Ti1–C21": 2.39, "C19–C21": 1.41, "Ti1–C23": 2.42, "C21–C23": 1.42, "Ti1–C25": 2.45, "C23–C25": 1.42, "Ti1–C27": 2.39, "C19–C27": 1.43, "C25–C27": 1.41}, "bader_charge_e": -0.71, "bader_charges_e": {"Ti1": 1.6, "C2": -1.1, "C5": -0.36, "C9": -0.12, "C11": -0.12, "C13": -0.1, "C15": -0.14, "C17": -0.16, "C19": -0.15, "C21": -0.1, "C23": -0.15, "C25": -0.13, "C27": -0.14}, "work_function_eV": {"clean": 4.68, "with_it": 3.95}, "d_band_centre_of_the_bonded_atoms_when_clean_eV": 1.13, "largest_move_of_a_slab_atom_Å": 0.69, "wavenumbers_cm-1": "56i 42 48 57 65 74 86 105 155 195 222 242 249 264 288 299 319 324 347 364 404 446 539 558 590 592 596 600 676 699 765 797 805 805 807 821 823 830 833 834 836 897 904 911 917 1006 1010 1018 1021 1054 1059 1060 1063 1119 1134 1135 1251 1253 1299 1365 1367 1369 1372 1394 1401 1428 1431 1435 1437 2907 2981 2982 3009 3057 3104 3112 3124 3134 3137 3140 3147 3150 3157 3165", "structure_Å": "Ti1 0.00 0.00 3.16; C2 1.28 1.77 0.94; H3 2.09 1.52 1.64; H4 0.82 2.72 1.22; C5 -1.47 -1.59 2.78; H6 -1.03 -2.41 2.19; H7 -2.34 -1.20 2.23; H8 -1.84 -2.01 3.73; C9 -0.54 1.38 5.03; H10 0.01 1.28 5.95; C11 -1.73 0.69 4.69; H12 -2.24 -0.06 5.30; C13 -2.14 1.13 3.40; H14 -3.02 0.80 2.85; C15 -1.20 2.07 2.94; H16 -1.26 2.61 2.00; C17 -0.19 2.22 3.94; H18 0.68 2.87 3.88; C19 1.19 -1.03 4.91; H20 0.78 -1.02 5.91; C21 0.97 -2.04 3.93; H22 0.36 -2.92 4.06; C23 1.69 -1.68 2.77; H24 1.72 -2.24 1.84; C25 2.39 -0.48 3.04; H26 3.08 0.01 2.35; C27 2.07 -0.06 4.34; H28 2.44 0.83 4.84; Si(s) 0.10 0.39 0.43; Ti(s) 2.40 1.39 -0.92"}}, "notes": ["Whatever has over nine atoms other than H is in a wider cell than the rest. Each energy is taken against its own cell's clean slab."], "run_times": ["a search for a fragment's poses with the learned potential PET-MAD (124 atoms): 1,107 s on 16 vCPUs (AMD EPYC).", "a search for a step's saddles with the learned potential PET-MAD (124 atoms): 1,300 s on 16 vCPUs (AMD EPYC).", "rev-vdW-DF2 search for a saddle and its ends in our DFT code, with the learned potential PET-MAD choosing the steps, 2 runs (124 atoms): 339 to 2,893 s each on 16 vCPUs (AMD EPYC, Intel Xeon).", "rev-vdW-DF2 relaxation of a slab in our DFT code (96 atoms): 48 s on 16 vCPUs (AMD EPYC).", "rev-vdW-DF2 single point on a slab in our DFT code, with a search for lower electronic states, 3 runs (96 to 124 atoms): 40 to 247 s each on 16 vCPUs (AMD EPYC).", "r²SCAN+rVV10 single point on a slab in our DFT code, with a search for lower electronic states, 2 runs (96 to 124 atoms): 135 to 375 s each on 16 vCPUs (AMD EPYC, Intel Xeon).", "optB88-vdW single point on a slab in our DFT code, with a search for lower electronic states, 2 runs (96 to 124 atoms): 49 to 205 s each on 16 vCPUs (AMD EPYC, Intel Xeon).", "RPBE single point on a slab in our DFT code, with a search for lower electronic states, 2 runs (96 to 124 atoms): 27 to 167 s each on 16 vCPUs (AMD EPYC, Intel Xeon).", "searches for saddles and their ends with a learned potential, and not DFT (124 atoms): 11 s on one shared H100.", "rev-vdW-DF2 force constants of an adsorbate by finite differences in our DFT code, 5 runs (124 atoms): 1,226 to 2,899 s each on 16 vCPUs (AMD EPYC, Intel Xeon)."]}